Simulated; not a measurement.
{"property": "core-level binding energies and their shifts (XPS)", "surface": "amorphous SiO₂ with 4.1 OH per nm²", "species": "What this step leaves on the surface.", "step": "Later ligand exchange, on amorphous SiO₂ with 4.1 OH per nm²: first ZrCp(NMe₂)₃ binds at O–H and loses NMe₂ as HNMe₂; and in this step the grafted group loses NMe₂ as HNMe₂ to another O–H", "equation": "O–H* + O–Zr(C₅H₅)(NMe₂)₂* → (O)₂Zr(C₅H₅)(NMe₂)* + HNMe₂", "notation": "A star marks what is bound to the surface. The atoms before a grafted atom count the surface's hydrogens that its ligands have taken, and it may be bonded to more. Cp is cyclopentadienyl and NMe₂ is dimethylamido.", "molecules": ["ZrCp(NMe₂)₃, (cyclopentadienyl)tris(dimethylamido)zirconium", "HNMe₂, dimethylamine"], "structure_from": "r²SCAN+rVV10 in our DFT code relaxed it, after a search with a learned potential. In that functional the step's energy is +0.08 eV, where a negative one is downhill. That doesn't show that the step occurs, and the product may have lower forms.", "series": ["Core levels after a step on several surfaces: first ZrCp(NMe₂)₃ binds at X–H and loses NMe₂ as HNMe₂; and in this step the grafted group loses NMe₂ as HNMe₂ to another X–H, changing the surface", "Core levels after a step on amorphous SiO₂ with 4.1 OH per nm²: first M(C₅H₅)(NMe₂)₃ binds at O–H and loses NMe₂ as HNMe₂; and in this step the grafted group loses NMe₂ as HNMe₂ to another O–H, changing the central atom M", "Core levels after a step on amorphous SiO₂ with 4.1 OH per nm²: first a precursor of Zr binds at O–H and loses NMe₂ as HNMe₂; and in this step the grafted group loses NMe₂ as HNMe₂ to another O–H, changing the rest of the precursor", "Core levels after a step on amorphous SiO₂ with 4.1 OH per nm²: ZrCp(NMe₂)₃ loses one NMe₂ after another, the first as it arrives from the gas, changing the number of ligands already lost"], "slab": "The slab was cut from a glass that the learned potential PET-MAD-S 1.6 quenched from the melt, and that r²SCAN+rVV10 relaxed to zero stress. Its lower part is held, and the cut bonds there are capped with H or OH. That potential chose which silanols to condense, and annealed the top, and r²SCAN+rVV10 then chose among several forms. Here its cell has 60 O, 29 Si, 21 H, Zr, 7 C and N in all, on 1.45 nm², which makes 0.69 of the added species per nm². This is one patch of 1.5 nm² of one glass, whose sites differ from each other and from other patches'. It has strained small rings, and hollows about 5 Å deep. The clean face is metastable, as a rearranged form of a slab of 101 atoms lies about 1.6 eV lower in r²SCAN+rVV10.", "definition": "A binding energy is the energy that takes one electron out of that atom's core shell, with the other electrons relaxed and the nuclei held, as in the main line of an X-ray photoelectron spectrum (XPS). It counts from the clean face's vacuum level, with the substrate's own lines held where they are on the clean face, as spectra are aligned in practice. A measured spectrum counts from the sample's Fermi level, and so lies several eV lower, so it's the distances between the lines here, the substrate's included, that compare with one. A shift is this line less the other, so that a positive one is a higher binding energy. Its initial-state part is the change in the depth of the shell's Kohn–Sham level without a hole, and its final-state part is the rest, which is negative where the hole is better screened. Satellites, multiplets and vibrations are left out.", "method": "Plane-wave PAW DFT in VASP 6.6.1, in r²SCAN, HSE06 and PBEsol, all on that one structure, with a cutoff of 450 eV, real-space projectors, Gaussian smearing of 0.05 eV, the Γ point, and the Coulomb kernel cut off across the vacuum. The PAW files are O, Si_GW, H, Zr_sv, C and N_GW. Each energy is the difference of two self-consistent total energies, with and without the hole (ΔSCF). The hole is spherical and has no spin, and the rest of the core is frozen. The runs have no spin. The electron leaves the slab. Our own classical correction turns the thin slab, with a hole in every cell, into a thick solid with one hole. It treats the hole as a charge in a layered dielectric (after Komsa and Pasquarello, Phys. Rev. Lett. 110, 095505, 2013), whose permittivity is the slab's own answer to a field in r²SCAN. With a hole the bands' fillings are held, with few or no empty bands, so VASP's warnings of too few bands and of their order are expected. The energy is minimised until a step gains under 3 meV, or for at most 16 steps (twice, if those still gain over 30), in PBEsol from the ground state's orbitals, and then in each other functional from the last one's. That aims at the state which grows out of the ground state, though where the hole pulls an empty level down, electrons can drift into it. Charges are Bader's, from critic2, and count the hole's own. They're only a rough guide to a shift, since a hole makes its atom's basin swell, and the border between two atoms of one element moves easily. So a species' gain of Bader electrons overstates what the hole draws from the slab, most of all where its atom is bonded to the surface. A bond here is a distance within about 0.4 Å of the sum of two covalent radii.", "scale": "The calculation gives only differences, so each functional is made to match one measured line of each element, which no shift depends on: Zr 3d5/2 at 178.8 eV from the Fermi level in zirconium (as given by the X-Ray Data Booklet), with HSE06 made to match r²SCAN on ZrCl4 gas instead; N 1s at 405.52 eV in NH3 gas (as given by Jana and Herbert, 2023); C 1s at 290.84 eV in CH4 gas (as given by Wang and Chong, 2025); O 1s at 539.9 eV in H2O gas (as given by Ozaki et al., 2016); Si 2p3/2 at 107.1 eV in SiH4 gas (our estimate from the 107.3 eV that Ozaki et al., 2016 give for Si 2p, which we take for the doublet's centre). ", "known_errors": "Our lab check was on OH, water and small molecules on oxides, half of them on TiO₂. r²SCAN missed 14 measured shifts between two lines of one element in one sample by 0.30 eV on average, or 11% of their mean size (HSE06 by 0.31 eV and PBEsol by 0.29 eV), and by 1.1 at most, and had the right sign in 14 of the 14 of 0.2 eV or more. It missed 4 distances between lines of unlike elements by 0.34 eV on average, or 0.16% (HSE06 by 0.26 eV and PBEsol by 0.53 eV), and by 0.5 at most. That met our own marks. It had no case like this one, with such a species on this sort of substrate, so these values' errors may be larger. A transition metal's own line in a compound is less sure: r²SCAN missed 6 measured shifts of Ti, Cr, Fe and Co between gases by 0.45 eV on average, or 18% (HSE06 by 0.30 eV). The scale of Zr is set in a metallic crystal, and carries over to other materials less well. On such scales r²SCAN's binding energies of gases were off from measurements by -0.1 to +0.1 eV for Sn, -1.2 to -0.3 eV for Ti, -1.1 to -0.3 eV for Cr, +0.3 to +0.4 eV for Fe and +0.2 to +0.9 eV for Co (at most 0.3%), and no other element was tested. A distance between such a line and another element's has that error too, and shifts between like compounds should be surer. On the molecules by which we chose the PAW files, r²SCAN's shifts differed on average from those of all-electron PySCF, whose whole core relaxes, by 0.05 eV for Zr (2%; 4 molecules; 0.05 eV in the final-state part alone), 0.04 eV for N (1%; 8 molecules; 0.02 eV in the final-state part alone), 0.05 eV for C (1%; 10 molecules; 0.03 eV in the final-state part alone), 0.03 eV for O (2%; 8 molecules; 0.05 eV in the final-state part alone) and 0.18 eV for Si (7%; 6 molecules; 0.11 eV in the final-state part alone). In tests on a few insulators and semiconductors, a line moved by 0.03 eV on average and 0.16 at most with the holes twice as far apart, at the same coverage (21 holes, in PBEsol); by 0.03 eV on average and 0.10 at most with a thicker slab (9 holes, in PBEsol); by 0.01 eV on average and 0.08 at most with a finer k-mesh (15 holes, in PBEsol); by 0.03 eV on average and 0.13 at most with a cutoff of 600 eV and exact projectors (9 holes, in r²SCAN). Between our thin slabs of one compound, the distance of the substrate's own lines from each other varies by up to about 0.4 eV (0.7 in SrTiO₃). No shift of a surface species from a free molecule was checked against measurements, and such a one also has the error of the face's vacuum level. The lines are for this coverage, and include the field of the species in the other cells. In three PBEsol tests outside metals, a quarter of the coverage moved a line by 0.14 to 0.37 eV, or 14 to 27% of the species' change to the vacuum level. A line also depends on its structure: bonds 0.02 Å shorter moved one molecule's Hf 4f by 0.22 eV.", "substrate": {"about": "Its own lines are of a hole on one atom near the clean slab's middle, which is only 5 Å under its outermost atoms, moved by their initial-state shifts to the mean of that element's atoms there.", "binding_energy_eV": {"Si 2p3/2": {"r²SCAN": 108.86, "HSE06": 108.91, "PBEsol": 108.59}, "O 1s": {"r²SCAN": 538.2, "HSE06": 538.17, "PBEsol": 538.16}}, "standard_deviation_of_those_atoms'_levels_in_r²SCAN_eV": {"Si": 0.18, "O": 0.16}, "electronic_permittivity_in_the_slab's_middle_in_r²SCAN": 2.3, "change_of_the_vacuum_level_from_the_clean_face's_in_r²SCAN_eV": -0.76}, "lines": [{"line": "Zr 3d5/2", "atom": "Zr1", "which_is": "Zr in C7H11NZr, bonded to N and 5 C, and to 2 O of the surface", "atoms_like_it_with_itself": 1, "bond_lengths_ang": {"N": [2.09], "C": [2.5, 2.52, 2.53, 2.54, 2.54], "surface O": [1.98, 2.04]}, "height_over_the_clean_face's_outermost_heavy_atom_ang": 0.9, "binding_energy_eV": {"r²SCAN": 187.53, "HSE06": 187.51, "PBEsol": 187.23}, "shifts": [{"from": "free ZrCp(NMe2)3's Zr bonded to 3 N and 5 C", "eV": {"r²SCAN": 2.07, "HSE06": 2.11, "PBEsol": 2.04}, "initial-state_part_in_r²SCAN_eV": 2.35, "final-state_part_in_r²SCAN_eV": -0.28}], "in_r²SCAN": {"bader_charge_without_and_with_the_hole_e": [2.42, 2.34], "species'_gain_of_bader_electrons_with_the_hole": 0.37, "correction_for_the_hole's_images_already_included_eV": 2.51}}, {"line": "N 1s", "atom": "N2", "which_is": "N in C7H11NZr, bonded to 2 C and Zr", "atoms_like_it_with_itself": 1, "bond_lengths_ang": {"C": [1.46, 1.47], "Zr": [2.09]}, "hydrogen_bonds": ["accepted from O, 1.79 Å from the H"], "height_over_the_clean_face's_outermost_heavy_atom_ang": 1.4, "binding_energy_eV": {"r²SCAN": 403.85, "HSE06": 403.92, "PBEsol": 404.01}, "shifts": [{"from": "free ZrCp(NMe2)3's N bonded to 2 C and Zr (the mean of 3 such atoms, at 402.79 eV in r²SCAN, which lie from 402.59 to 402.92)", "eV": {"r²SCAN": 1.05, "HSE06": 1.12, "PBEsol": 1.02}, "initial-state_part_in_r²SCAN_eV": 1.54, "final-state_part_in_r²SCAN_eV": -0.49}], "in_r²SCAN": {"bader_charge_without_and_with_the_hole_e": [-1.29, -1.21], "species'_gain_of_bader_electrons_with_the_hole": 0.19, "correction_for_the_hole's_images_already_included_eV": 2.51}}, {"line": "C 1s", "atom": "C3", "which_is": "C in C7H11NZr, bonded to 3 H and N", "atoms_like_it_with_itself": 2, "bond_lengths_ang": {"H": [1.09, 1.1, 1.1], "N": [1.46]}, "height_over_the_clean_face's_outermost_heavy_atom_ang": 2.2, "binding_energy_eV": {"r²SCAN": 291.29, "HSE06": 291.32, "PBEsol": 291.23}, "shifts": [{"from": "free ZrCp(NMe2)3's C bonded to 3 H and N", "eV": {"r²SCAN": 0.48, "HSE06": 0.52, "PBEsol": 0.43}, "initial-state_part_in_r²SCAN_eV": 0.97, "final-state_part_in_r²SCAN_eV": -0.49}], "in_r²SCAN": {"bader_charge_without_and_with_the_hole_e": [0.35, -0.79], "species'_gain_of_bader_electrons_with_the_hole": 0.13, "range_of_the_like_atoms'_initial-state_shifts_from_this_one_eV": [0.0, 0.27], "correction_for_the_hole's_images_already_included_eV": 2.55}}, {"line": "C 1s", "atom": "C4", "which_is": "C in C7H11NZr, bonded to H, 2 C and Zr", "atoms_like_it_with_itself": 5, "bond_lengths_ang": {"H": [1.08], "C": [1.41, 1.42], "Zr": [2.54]}, "height_over_the_clean_face's_outermost_heavy_atom_ang": 3.0, "binding_energy_eV": {"r²SCAN": 290.65, "HSE06": 290.79, "PBEsol": 290.69}, "shifts": [{"from": "free ZrCp(NMe2)3's C bonded to H, 2 C and Zr", "eV": {"r²SCAN": 0.82, "HSE06": 0.84, "PBEsol": 0.79}, "initial-state_part_in_r²SCAN_eV": 1.25, "final-state_part_in_r²SCAN_eV": -0.43}], "in_r²SCAN": {"bader_charge_without_and_with_the_hole_e": [-0.18, -1.27], "species'_gain_of_bader_electrons_with_the_hole": 0.16, "range_of_the_like_atoms'_initial-state_shifts_from_this_one_eV": [-0.09, 0.06], "correction_for_the_hole's_images_already_included_eV": 2.58}}, {"line": "O 1s", "atom": "O5", "which_is": "surface O bonded to Si, and to Zr of the species", "atoms_like_it_with_itself": 2, "bond_lengths_ang": {"Si": [1.61], "species Zr": [2.04]}, "hydrogen_bonds": ["accepted from O, 1.64 Å from the H"], "height_over_the_clean_face's_outermost_heavy_atom_ang": -0.6, "binding_energy_eV": {"r²SCAN": 536.99, "HSE06": 536.98, "PBEsol": 537.06}, "shifts": [{"from": "the substrate's own line", "eV": {"r²SCAN": -1.22, "HSE06": -1.19, "PBEsol": -1.1}, "initial-state_part_in_r²SCAN_eV": -0.55, "final-state_part_in_r²SCAN_eV": -0.67}], "in_r²SCAN": {"bader_charge_without_and_with_the_hole_e": [-1.48, -0.85], "range_of_the_like_atoms'_initial-state_shifts_from_this_one_eV": [0.0, 0.09], "correction_for_the_hole's_images_already_included_eV": 2.39}}], "agreement_of_the_functionals": {"shifts_whose_sign_they_agree_on": 5, "shifts_whose_sign_they_disagree_on": 0, "their_mean_span": "0.08 eV, or 8% of the shifts' mean size"}, "clean_face's_top_atoms'_binding_energies_in_r²SCAN_eV": ["O bonded to H and Si, 0.0 Å deep: 537.80", "O bonded to H and Si, 0.4 Å deep: 538.92", "O bonded to 2 Si, 2.8 Å deep: 538.15"], "structure": {"about": "In Å, with z along the outward normal. The atoms with lines are numbered, and the rest of the species and the slab's nearest atoms follow.", "cell_ang": [[12.048, 0.0, 0.0], [-0.184, 12.041, 0.0], [0.0, 0.0, 25.0]], "atoms": ["Zr1 0.00 0.00 0.00", "N2 0.65 -1.91 0.56", "C3 -0.11 -2.90 1.31", "C4 -1.37 0.47 2.08", "O5 -1.37 0.40 -1.46", "C -0.21 2.22 1.17", "C 0.70 1.43 1.92", "C -0.02 0.36 2.50", "C -1.49 1.63 1.27", "H 0.03 3.10 0.59", "H 1.76 1.62 2.03", "H 0.38 -0.41 3.13", "H -2.17 -0.21 2.33", "H -2.38 1.97 0.77", "C 2.03 -1.81 1.06", "H 2.06 -1.68 2.15", "H 2.55 -0.96 0.60", "H 2.60 -2.70 0.80", "H 0.33 -3.90 1.19", "H -0.12 -2.67 2.38", "H -1.14 -2.94 0.94", "Si -1.51 1.75 -2.34", "H -2.30 -0.92 -1.20", "H 1.16 -3.06 -0.71", "O 1.47 0.72 -1.11", "O -2.34 -1.87 -0.92", "O -2.62 2.70 -1.67", "O 1.43 -3.85 -1.25", "O -0.06 2.51 -2.32", "O -1.83 1.36 -3.90", "H -2.72 3.63 -1.93", "Si 1.45 1.94 -2.17", "O 2.41 3.15 -1.63", "O -1.02 -3.78 -2.26", "O -2.63 -1.92 -3.53", "Si -2.35 -2.84 -2.20"]}, "run_times": ["the ground state of a slab in VASP, in PBEsol and then r²SCAN and then HSE06, with its answer to a field (119 atoms): 1,777 s on 16 vCPUs (AMD EPYC).", "a core hole of a slab in VASP, in PBEsol and then r²SCAN and then HSE06, 5 runs (119 atoms): 523 to 1,072 s each on 16 vCPUs (AMD EPYC, Intel Xeon)."]}